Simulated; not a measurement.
{"kind": "a ferroelectric domain wall's energy and its barrier to moving", "material": "BN", "phase": "wurtzite (P6₃mc), whose non-polar parent has flat hexagonal layers. That phase is assumed, and needn't be the stable one, nor switch in practice", "condition": "on its own relaxed lattice", "wall": "180° wall on (11-20), the armchair inversion boundary", "method": "Plane-wave PAW DFT at 0 K, with no applied field and no zero-point energy, in our DFT code, whose builds are named with the runs below. The main method is r²SCAN+rVV10, on whose forces the structures were relaxed. The periodic cell has 60 sites and two walls, and is 19 Å long. Its first two vectors are the single domain's, and its third was free. The two domains were joined at a plane and relaxed, from 3 starts. The learned potential PET-MAD then relaxed 15 shaken or shifted copies of one wall, and found no other low form that passed our tests. The step is a climbing elastic band of 7 images, on which one wall moves by 1.27 Å to its next like place, everywhere at once. PET-MAD relaxed 4 starting paths, and DFT 2 of them, with steps that the potential proposed. All that was done again in r²SCAN and PBEsol, each from its own relaxed crystal. The values in LDA and HSE06 are single points on the main method's structures, stretched to each one's own lattice, which tend to agree better than separate relaxations would. Our DFT code's energies are on a 5×4×1 k-mesh through Γ, where the relaxations had it shifted, at a cutoff of 540 eV (510 in HSE06). Its search for lower electronic states was on for each of those points, which were closed shells, without spin. A real wall moves far more easily, by small nuclei and with the help of heat.", "numerical_checks": "In a few early wurtzites and PbTiO₃, VASP's wall energies and barriers on the same structures lay within 3% of these. In 19 walls a search three times as wide changed no energy by over 0.1%, and lowered no barrier by over 3.4 mJ/m² (7%). In short cells of 17 wurtzites and PbTiO₃ the RPA's wall energies lay 3 to 14% over r²SCAN's, and its barriers within 9%. In AgI, CuI and CuBr its energies were 25 to 290% higher, and its barriers up to 41%. In nine fluorites its energies lay within 3%, but for the Pbca wall's, which were about 10 mJ/m² (35 to 71%) lower, and its barriers were up to 54% higher. In longer cells GaN's values moved by under 1%, and the energy and barrier of PbTiO₃'s 90° wall by 1.5 and 11%.", "series": ["Domain walls in BN, on its own relaxed lattice, changing the wall", "The 180° wall on (11-20), the armchair inversion boundary, in bulk BN that is strained across its polar axis, changing the biaxial strain", "The 180° wall on (11-20), the armchair inversion boundary, in crystals of the wurtzite family on their own lattices, changing the crystal"], "lab_check": "No measured barrier or binding energy was found, nor any directly measured wall energy, so those are unchecked. The main method met five of six marks on walls' structure and gap, which were set beforehand. At GaN's (10-10) wall one domain's Ga layers lie 7.5 pm along c from the other's N layers, against a measured 8 ± 1 (7% less), and the wall expands by 4.7 pm, against 0 ± 4, which is the miss (1.7% of the planes' spacing; Labat et al., doi:10.1021/acsnano.5b03857). That plane is lower than (11-20), as is seen. The gap there is unchanged within 0.4%, where luminescence suggests a fall of 0.55% (arXiv:1607.04036). That met its mark only barely, so small changes of a gap shouldn't be trusted. In GaN with 31% Sc, the steps between facing columns are 2% larger for the metals, and 15% smaller for N, than those imaged in a film that its authors modelled at that share (arXiv:2312.08645).", "wall_energy_mJ_per_m2": {"r²SCAN+rVV10": 953.3, "r²SCAN": 926.0, "PBEsol": 941.9, "LDA": 997.4, "HSE06": 944.4}, "barrier_to_one_step_mJ_per_m2": {"r²SCAN+rVV10": 966.4, "r²SCAN": 965.2, "PBEsol": 947.4, "LDA": 992.3, "HSE06": 1012.5}, "agreement": "The methods agree on the sign of the wall's energy, and span 7% of the largest value. The methods agree on the sign of the barrier, and span 6% of the largest value.", "frame": "The wall lies in the xy plane, with the domain A above it and B below, and a step moves it upwards, so that B grows. From the non-polar parent, A's cations are shifted against its anions towards +x, and B's towards −x, and at a 90° wall both towards +z as well. A row is a line of atoms along x.", "in_r²SCAN+rVV10": {"single_domain": {"lattice_Å": {"a": 2.542, "c": 4.205}, "change_of_polarisation_as_the_wall_passes_by_Berry_phases_µC_per_cm2": 426.3}, "expansion_across_the_wall_pm": 3, "offset_of_A's_cation_lattice_from_B's_along_x_and_y_pm": [67, 0], "rows_across_the_wall": {"columns": "element, height above the wall (Å), shift along x (Å) from the middle of its three anions in the basal plane and the two along c", "rows": ["B -4.4 -0.527", "B -4.4 -0.527", "B -3.2 -0.528", "B -3.2 -0.528", "B -1.9 -0.533", "B -1.9 -0.533", "B -0.6 -0.458", "B -0.6 -0.458", "B 0.6 0.458", "B 0.6 0.458", "B 1.9 0.533", "B 1.9 0.533", "B 3.2 0.528", "B 3.2 0.528", "B 4.4 0.527", "B 4.4 0.527"]}, "bonds_and_charges": {"about": "An ion's neighbours are the counter-ions within 1.27 times the mean of its three shortest bonds.", "in_a_domain": {"B": {"ions_by_number_of_neighbours": {"4": 2}, "shortest_mean_longest_bond_Å": [1.559, 1.563, 1.575], "least_and_most_Bader_charge": [2.26, 2.26]}, "N": {"least_and_most_Bader_charge": [-2.26, -2.26]}}, "within_2.9_Å_of_the_wall": {"B": {"ions_by_number_of_neighbours": {"4": 8}, "shortest_mean_longest_bond_Å": [1.526, 1.555, 1.569], "least_and_most_Bader_charge": [2.27, 2.28]}, "N": {"least_and_most_Bader_charge": [-2.28, -2.27]}}, "the_same_at_the_top_of_the_step": {"B": {"ions_by_number_of_neighbours": {"3": 1, "4": 9}, "shortest_mean_longest_bond_Å": [1.493, 1.551, 1.604], "least_and_most_Bader_charge": [2.26, 2.29]}, "N": {"least_and_most_Bader_charge": [-2.32, -2.22]}}}, "step": {"wall's_area_in_the_cell_Å2": 18.5, "images'_energies_meV": [0, 460, 1116, 808, 1116, 626, 89, 1, 0], "share_of_the_step's_dipole_by_formal_charges": [0.0, 0.12, 0.31, 0.47, 0.69, 0.85, 0.96, 1.0, 1.0], "furthest_move": "B, by 0.67 Å", "order": "The cell's 2 moving rows go one after another.", "field_that_would_tilt_every_image_below_the_start_to_first_order_MV_per_cm": 61.0}}, "in_r²SCAN": {"lattice_Å": {"a": 2.544, "c": 4.208}, "change_of_polarisation_as_the_wall_passes_by_Berry_phases_µC_per_cm2": 425.5}, "in_PBEsol": {"lattice_Å": {"a": 2.541, "c": 4.203}, "change_of_polarisation_as_the_wall_passes_by_Berry_phases_µC_per_cm2": 426.7}, "band_edges": {"about": "On the k-mesh, with the potentials lined up in the middles of the domains.", "r²SCAN+rVV10": {"gap_of_a_single_domain_eV": 5.675, "gap_of_the_cell_with_walls_eV": 5.643, "shifts_of_its_valence_and_conduction_edges_eV": [-0.03, -0.06]}, "HSE06": {"gap_of_a_single_domain_eV": 6.502, "gap_of_the_cell_with_walls_eV": 6.482, "shifts_of_its_valence_and_conduction_edges_eV": [-0.03, -0.05]}}, "structure_in_r²SCAN+rVV10": {"about": "The atoms within 5.5 Å of the plane where the domains were joined, in Å.", "cell": [[4.205, 0.0, 0.0], [0.0, 4.403, 0.0], [0.0, 2.201, 19.118]], "atoms": ["B -0.342 3.595 -4.459", "B 1.761 0.662 -4.459", "N 0.186 0.661 -4.459", "N 2.288 3.597 -4.459", "B -0.342 1.395 -3.189", "B 1.760 2.863 -3.189", "N 0.185 2.863 -3.188", "N 2.288 1.395 -3.188", "B -0.343 3.599 -1.912", "B 1.759 0.659 -1.912", "N 0.190 0.657 -1.914", "N 2.293 3.601 -1.914", "B -0.345 1.418 -0.676", "B 1.758 2.839 -0.676", "N 0.194 2.845 -0.675", "N 2.296 1.412 -0.675", "B 0.332 3.619 0.682", "B 2.434 0.638 0.682", "N -0.207 0.644 0.681", "N 1.896 3.613 0.681", "B 0.331 1.397 1.918", "B 2.433 2.860 1.918", "N -0.203 2.858 1.919", "N 1.899 1.399 1.919", "B 0.329 3.596 3.194", "B 2.432 0.661 3.194", "N -0.198 0.661 3.194", "N 1.904 3.596 3.194", "B 0.329 1.394 4.464", "B 2.432 2.863 4.464", "N -0.198 2.862 4.464", "N 1.904 1.395 4.464"]}, "run_times": ["r²SCAN+rVV10 relaxation of the unit cell in our DFT code, with starts or steps proposed by the learned potential PET-MAD, and its Berry phases (4 atoms): 35 s on 8 vCPUs (AMD EPYC).", "r²SCAN+rVV10 relaxations and elastic bands of a clean wall in our DFT code, with starts or steps proposed by the learned potential PET-MAD (60 atoms): 372 s on 16 vCPUs (AMD EPYC).", "r²SCAN+rVV10 single points in our DFT code, with a search for lower electronic states (60 atoms): 20 s on 16 vCPUs (AMD EPYC).", "LDA relaxation of the unit cell in our DFT code, with starts or steps proposed by the learned potential PET-MAD, and its Berry phases (4 atoms): 23 s on 8 vCPUs (AMD EPYC).", "LDA single points in our DFT code, with a search for lower electronic states (60 atoms): 12 s on 16 vCPUs (AMD EPYC).", "HSE06 relaxation of the unit cell in our DFT code, with starts or steps proposed by the learned potential PET-MAD (4 atoms): 23 s on 8 vCPUs (AMD EPYC).", "HSE06 single points in our DFT code, with a search for lower electronic states (60 atoms): 20 s on one H200.", "r²SCAN relaxation of the unit cell in our DFT code, with starts or steps proposed by the learned potential PET-MAD, and its Berry phases (4 atoms): 27 s on 8 vCPUs (AMD EPYC).", "r²SCAN relaxations and elastic bands of a clean wall in our DFT code, with starts or steps proposed by the learned potential PET-MAD (60 atoms): 533 s on 16 vCPUs (Intel Xeon).", "r²SCAN single points in our DFT code, with a search for lower electronic states (60 atoms): 14 s on 16 vCPUs (AMD EPYC).", "PBEsol relaxation of the unit cell in our DFT code, with starts or steps proposed by the learned potential PET-MAD, and its Berry phases (4 atoms): 21 s on 8 vCPUs (AMD EPYC).", "PBEsol relaxations and elastic bands of a clean wall in our DFT code, with starts or steps proposed by the learned potential PET-MAD (60 atoms): 318 s on 16 vCPUs (AMD EPYC).", "PBEsol single points in our DFT code, with a search for lower electronic states (60 atoms): 13 s on 16 vCPUs (AMD EPYC)."]}